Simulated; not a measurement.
{"formula": "NaLiSb2S4", "space_group": "C2", "property": "band gap", "method": {"name": "HSE06, without phonons or spin–orbit coupling, but for the values that name the coupling", "program": "dft", "known_error": "In our tests on 150 semiconductors to which it gave 1 to 4 eV, HSE06 missed the measured gap by 0.3 eV on average, and was up to about 1 eV too narrow in ionic ones."}, "notes": ["HSE06's band edges were sought on its k-mesh, at points where the ground state's bands lie at or near their edges, and where its own levels pointed to a narrower gap. So a place that symmetry doesn't fix is usually taken from those bands, and is only rough.", "The change that spin–orbit coupling makes to the gap is from HSE06 made self-consistent with it.", "Coordinates of k are in the reciprocal axes of the conventional cell."], "structure": {"cell": {"a": 8.068, "b": 8.262, "c": 6.812, "beta": 125.37}, "sites": [["Na", "2a", 0, 0, 0], ["Li", "2b", 0, 0.242, 0.5], ["Sb", "2a", 0, 0.5354, 0], ["Sb", "2b", 0, 0.7415, 0.5], ["S", "4c", 0.2293, 0.5503, 0.4936], ["S", "4c", 0.2323, 0.7294, 0.0031]], "relaxed_in": "r²SCAN", "starting_structure": "a calculated one from the Open Quantum Materials Database"}, "values": {"band_gap_eV": 1.26, "gap_type": "indirect", "valence_top_at": "zone-boundary point k = (0, 1, 0)", "conduction_bottom_at": "near k = (0.99, 0, −0.61)", "least_direct_gap_eV": 1.34, "least_direct_gap_at": "zone-boundary point k = (0, 1, 0)", "band_gap_with_spin_orbit_eV": 1.23, "gap_type_with_spin_orbit": "direct, or nearly so", "least_direct_gap_with_spin_orbit_eV": 1.23}, "ground_state": {"method": "r²SCAN", "program": "dft", "energy_above_hull_meV_per_atom": 14, "band_gap_eV": 0.92, "band_gap_with_spin_orbit_eV": 0.89, "magnetic_order": "none"}, "run_times": {"this_property": ["HSE06 single point with band energies, 2 runs (8 atoms): 12 s (3×3×3 k-mesh, bands at 2 k-points) and 21 s (80 k-points, bands at 3 k-points) on 16 vCPUs (Intel Xeon).", "HSE06+SOC single point with band energies (8 atoms, 3×3×3 k-mesh, bands at 2 k-points): 50 s on 16 vCPUs (Intel Xeon).", "Together these used 22 vCPU-minutes."]}}